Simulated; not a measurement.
{"formula": "Sc(Se2O6)(SeO3)", "space_group": "Cc", "property": "relaxed structure and formation energy", "method": {"name": "r²SCAN", "program": "dft", "known_error": "On oxides and halides in our tests, it missed measured formation enthalpies by 0.07 eV per atom and volumes by 1% on average. Its competing phases and elements may have used any of our builds. Put on one zero, their energies agreed within 0.13 meV per atom in nine of ten, but about one magnetic run in fifty ended in another state."}, "notes": ["A learned potential took the relaxation's first steps, and DFT finished it. No distortion of lower symmetry was looked for, except any that an order of spins or orbitals brings, so the crystal may be unstable against one.", "The hull is built from a list of measured and predicted phases of these elements, in the same method. Most of those were relaxed by a learned potential and then loosely by DFT, which in a few left the potential's cell as it was.", "In our tests the cohesive energies of 22 transition metals missed by 0.4 eV per atom on average, and a compound carries its elements' errors in proportion.", "A label such as Se1 counts that element's sites, in the structure's order.", "The formation energy is relative to hcp Sc (ferromagnetic in r²SCAN, unlike the real metal; the moments lower that metal by about 40 meV per Sc atom), trigonal Se and O₂ molecules."], "caution": "Some of these results are doubtful; see the notes after them.", "values": {"formation_energy_eV_per_atom": -1.239, "energy_above_hull_meV_per_atom": 86, "cohesive_energy_eV_per_atom": 4.1, "band_gap_eV": 0.0, "states_at_fermi_level_per_eV_per_atom": 0.03, "unenhanced_sommerfeld_coefficient_mJ_per_K2_per_mol_of_atoms": 0.07, "density_g_per_cm3": 3.64, "volume_Å3_per_atom": 14.94, "magnetic_order": "none", "dimensions_of_bonding": 3, "is_polar": true, "nearest_neighbours_Å": {"Se–O": 1.6, "Sc–O": 2.05}, "neighbours": {"Sc": "6 O at 2.05 to 2.13 Å [ScO₆ octahedron, angles 82 to 98°]", "Se1": "4 O at 1.60 to 1.73 Å [SeO₄ tetrahedron, angles 103 to 116°]", "Se2": "3 O (2 at 1.65 and 1 at 1.68 Å) [SeO₃ trigonal pyramid]", "Se3": "3 O (2 at 1.65 and 1 at 1.92 Å, the nearest two 104° apart)", "O1, O3, O4, O7, O8 and O9": "1 Se at 1.63 to 1.65 Å and 1 Sc at 2.05 to 2.13 Å (Se–O–Sc 136 to 149°)", "O2 and O6": "1 Se at 1.60 to 1.68 Å", "O5": "2 Se at 1.73 and 1.92 Å (121° apart)"}, "lowest_mixture_of_other_formulas": [{"formula": "Sc2(SeO4)3", "space_group": "P2_1/c", "share_of_atoms": 0.654, "formation_energy_eV_per_atom": -1.654, "structure_is_from": "the Materials Project"}, {"formula": "SeO2", "space_group": "P4_2/mbc", "share_of_atoms": 0.346, "formation_energy_eV_per_atom": -0.705, "structure_is_from": "the Materials Project"}], "energy_above_that_mixture_meV_per_atom": 86}, "structure": {"cell": {"a": 12.219, "b": 8.946, "c": 7.444, "beta": 107.37}, "sites": [["Sc", "4a", 0, 0.2425, 0], ["Se", "4a", 0.1101, 0.4037, 0.6681], ["Se", "4a", 0.2645, 0.0546, 0.2175], ["Se", "4a", 0.381, 0.3879, 0.8461], ["O", "4a", 0.0195, 0.4569, 0.1297], ["O", "4a", 0.09, 0.2837, 0.5011], ["O", "4a", 0.1175, 0.3233, 0.8692], ["O", "4a", 0.141, 0.1424, 0.1819], ["O", "4a", 0.2423, 0.4907, 0.7144], ["O", "4a", 0.2776, 0.0546, 0.9055], ["O", "4a", 0.3652, 0.1847, 0.2717], ["O", "4a", 0.3912, 0.2951, 0.6596], ["O", "4a", 0.4624, 0.4634, 0.3558]], "relaxed_in": "r²SCAN", "before_relaxation": {"source": "a calculated one from the Alexandria database", "space_group": "Cc", "cell": {"a": 12.502, "b": 9.092, "c": 7.633, "beta": 107.9}, "sites": [["Sc", "4a", 0, 0.2447, 0], ["Se", "4a", 0.1099, 0.4026, 0.6713], ["Se", "4a", 0.2622, 0.0572, 0.2235], ["Se", "4a", 0.3844, 0.3871, 0.8452], ["O", "4a", 0.0211, 0.4557, 0.1316], ["O", "4a", 0.088, 0.2816, 0.506], ["O", "4a", 0.1147, 0.3232, 0.8708], ["O", "4a", 0.1389, 0.1452, 0.1831], ["O", "4a", 0.2425, 0.4873, 0.7187], ["O", "4a", 0.2753, 0.0512, 0.9102], ["O", "4a", 0.363, 0.187, 0.2758], ["O", "4a", 0.3948, 0.2974, 0.6588], ["O", "4a", 0.462, 0.4607, 0.3572]]}}, "notes_on_the_results": {"notes": ["The states at the Fermi level are averaged over about 0.1 eV. Its bands overlap so little that this average may be what gives it most of them, so they and the Sommerfeld coefficient are only rough.", "Through its 6 O, Sc shares corners with 6 Se. Through its 4 O, Se1 shares corners with 2 Sc and 1 Se (Se–O–Se 121°). Through its 3 O, Se2 shares corners with 2 Sc. Through its 3 O, Se3 shares corners with 2 Sc and 1 Se (Se–O–Se 121°).", "Another structure of this formula, one from the Materials Project in space group Cc too but with its atoms arranged differently, lies 27 meV per atom above the crystal.", "No moments survive from a start with parallel spins.", "Any gap is under 0.05 eV, as the valence and conduction bands touch or nearly do.", "Its bands, in r²SCAN, touch or overlap only slightly, and that functional can close a real gap."]}, "run_times": {"relaxation_and_ground_state": ["The learned potential PET-MAD, first guess at the structure, which DFT may not use (26 atoms): 17 s on 4 vCPUs (AMD EPYC).", "r²SCAN single point (26 atoms, 24 k-points, spin-polarised): 28 s on 4 vCPUs (AMD EPYC).", "r²SCAN single point (26 atoms, 105 k-points): 17 s on 16 vCPUs (AMD EPYC).", "r²SCAN relaxation (26 atoms, 24 k-points, 10 steps): 20 s on 16 vCPUs (AMD EPYC).", "r²SCAN single point with band energies, 2 runs (26 atoms, 64 k-points): 22 s (bands at 28 k-points) and 40 s (bands at 105 k-points) on 16 vCPUs (AMD EPYC).", "Together these used 29 vCPU-minutes."]}}